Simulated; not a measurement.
{"formula": "LiYPtGe", "space_group": "F-43m", "property": "band gap", "method": {"name": "HSE06, without phonons or spin–orbit coupling, but for the values that name the coupling", "program": "dft", "known_error": "In our tests on nine compounds of Pd, Pt or Ir without moments, none an oxide, fluoride or chloride, HSE06 missed the measured gap by 0.3 eV on average, either way."}, "notes": ["HSE06's band edges were sought on its k-mesh, at points where the ground state's bands lie at or near their edges, and where its own levels pointed to a narrower gap. So a place that symmetry doesn't fix is usually taken from those bands, and is only rough.", "The change that spin–orbit coupling makes to the gap is from HSE06 made self-consistent with it.", "Coordinates of k are in the reciprocal axes of the conventional cell."], "values": {"band_gap_eV": 1.08, "gap_type": "indirect", "valence_top_at": "near k = (0.21, 0.21, 0)", "conduction_bottom_at": "near k = (0.33, 0, 0)", "least_direct_gap_eV": 1.31, "least_direct_gap_at": "Γ", "band_gap_with_spin_orbit_eV": 1.08, "least_direct_gap_with_spin_orbit_eV": 1.15}, "structure": {"cell": {"a": 6.504}, "sites": [["Li", "4a", 0, 0, 0], ["Y", "4c", 0.25, 0.25, 0.25], ["Pt", "4b", 0.5, 0.5, 0.5], ["Ge", "4d", 0.75, 0.75, 0.75]], "relaxed_in": "r²SCAN", "starting_structure": "a calculated one from the Open Quantum Materials Database"}, "ground_state": {"method": "r²SCAN", "program": "dft", "energy_above_hull_meV_per_atom": 80, "band_gap_eV": 0.78, "band_gap_with_spin_orbit_eV": 0.76, "magnetic_order": "none"}, "notes_on_the_results": {"notes": ["At their nearest, the two edges' k-points lie 0.23 Å⁻¹ apart."]}, "run_times": {"this_property": ["HSE06 single point with band energies, 2 runs (4 atoms): 5 s (4×4×4 k-mesh, bands at 2 k-points) and 8 s (6×6×6 k-mesh, bands at 1 k-point) on 16 vCPUs.", "HSE06+SOC single point with band energies (4 atoms, 4×4×4 k-mesh, bands at 2 k-points): 20 s on 16 vCPUs (Intel Xeon).", "Together these used 8.8 vCPU-minutes."]}}